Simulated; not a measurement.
{"conductor": "Cu (fcc)", "space_group": "Fm-3m (225)", "shape": "a free-standing (111) film", "atoms_in_the_bare_cut's_repeat": "Cu", "nominal_thickness_nm_at_r²SCAN's_lattice": 0.21, "series": ["The (111) films of Cu (fcc)"], "about": "The ballistic conductance counts the channels that are open along the current, with the atoms at rest. It's the most that this perfect periodic structure could pass, with ideal contacts, and isn't a resistivity: a real line conducts far less once it's longer than a mean free path, and roughness can scatter its surface's states most.", "method": "Plane-wave PAW DFT in VASP, in r²SCAN, PBEsol and RPBE, at 450 eV, with the datasets Cu, about 15 Å of vacuum and no dipole correction. The structure is r²SCAN's, and in PBEsol and RPBE it's scaled evenly to that method's own bulk volume, without being relaxed again. The self-consistent run, which gives the work function, has a Gaussian smearing of 0.06 eV, and k-points that span 160 Å or more. In its fixed potential we took the bands and their slopes at 415 k-points in r²SCAN, on a mesh that is 4 times as fine near the Fermi level. Our own script then continued each level linearly across its cell of that mesh, found the chemical potential at 300 K, and averaged the number of open channels over the electrons' energies. The bulk's values are calculated likewise, along the same direction. The nominal thickness is that of a layer that holds the conductor's atoms at the bulk's mean volume for an atom. The excess energy is at 0 K, over as much of the bulk crystal as its atoms make. 1 fΩ m² is 10⁻¹⁵ Ω m², and one quantum is 77.5 µS.", "structure_found_by": "It's a flat cut through the crystal. It keeps r²SCAN's bulk lattice along its plane, in the shortest repeat. PBEsol relaxed all its atoms, both as cut and from a shaken start with no symmetry. The shaken one ended no lower, to within 3 meV, so r²SCAN then relaxed the other. Longer repeats and other packings weren't searched, so it needn't be the lowest form, and a real film might reconstruct or break up. r²SCAN's relaxation has 0.1 eV of smearing, and k-points that span 40 Å or more. With those it also tried a start with parallel moments. No moment of 0.1 μB stayed that lowers the cell by 3 meV, so the final runs start with no spin.", "tests": "Our sums gave free electrons' exact conductance within 1% in one, two and three dimensions, but they can miscount at a node or a small gap, usually upwards, unless the mesh there is very fine. Several metals' bulk conductances are within about 1% of those that a second code, our DFT code, gave by another method, and CoSi's and CuAl2's within 3%. A finer mesh moved most tested bulks' by at most about 1%. In seven films, of Cu, Ru, Mo, NiAl, MoP, CoSi and NbAs, a cutoff of 600 eV, 5 Å more vacuum, denser k-points or a finer mesh for the bands moved r²SCAN's conductance by at most 1.1%, its excess energy by 0.4% and its work function by 0.03 eV (0.7%). ", "lab_check": "The conductance hasn't been checked against measurements. The work functions missed our check, on 24 clean faces of ten elements, in films of 1.5 nm or more, against Derry, Kern and Worth's recommended values (as arXiv:1902.07811 quotes them). On average r²SCAN's were 0.28 eV (5.9%) off, PBEsol's 0.20 eV (4.2%) and RPBE's 0.41 eV (8.7%), mostly too low, where our mark was 5%. Their changes between faces were 38 to 43% off, against a mark of 35%, though about 89% had the right sign.", "results": {"r²SCAN": {"ballistic_conductance_along": {"[10-1]": {"in_quanta_of_2e2_over_h_per_nm_of_width": 3.58, "per_area_of_the_cross_section_per_fOhm_m2": 1.34, "the_bulk's_per_fOhm_m2": 1.17, "over_the_bulk's": 1.14, "quanta_with_the_chemical_potential_shifted_by_eV": {"-0.2": 3.5, "-0.1": 3.54, "+0.1": 3.62, "+0.2": 3.65}, "conductivity_over_the_bulk's_if_all_states_had_one_lifetime": 1.28}, "[1-21]": {"in_quanta_of_2e2_over_h_per_nm_of_width": 3.27, "per_area_of_the_cross_section_per_fOhm_m2": 1.23, "the_bulk's_per_fOhm_m2": 1.13, "over_the_bulk's": 1.09, "quanta_with_the_chemical_potential_shifted_by_eV": {"-0.2": 3.18, "-0.1": 3.23, "+0.1": 3.31, "+0.2": 3.34}, "conductivity_over_the_bulk's_if_all_states_had_one_lifetime": 1.28}}, "density_of_states_at_the_chemical_potential_per_eV_and_atom_of_the_conductor": 0.262, "the_bulk's_density_of_states": 0.282, "work_function_eV": 4.9, "excess_energy_eV_per_atom": 0.931, "excess_energy_per_nominal_surface_J_m2": 1.35}, "PBEsol": {"lengths_scaled_by": 0.9966, "ballistic_conductance_along": {"[10-1]": {"in_quanta_of_2e2_over_h_per_nm_of_width": 3.6, "per_area_of_the_cross_section_per_fOhm_m2": 1.36, "the_bulk's_per_fOhm_m2": 1.18, "over_the_bulk's": 1.15, "quanta_with_the_chemical_potential_shifted_by_eV": {"-0.2": 3.52, "-0.1": 3.56, "+0.1": 3.64, "+0.2": 3.69}, "conductivity_over_the_bulk's_if_all_states_had_one_lifetime": 1.29}, "[1-21]": {"in_quanta_of_2e2_over_h_per_nm_of_width": 3.28, "per_area_of_the_cross_section_per_fOhm_m2": 1.23, "the_bulk's_per_fOhm_m2": 1.14, "over_the_bulk's": 1.09, "quanta_with_the_chemical_potential_shifted_by_eV": {"-0.2": 3.19, "-0.1": 3.24, "+0.1": 3.32, "+0.2": 3.37}, "conductivity_over_the_bulk's_if_all_states_had_one_lifetime": 1.29}}, "density_of_states_at_the_chemical_potential_per_eV_and_atom_of_the_conductor": 0.272, "the_bulk's_density_of_states": 0.295, "work_function_eV": 4.98, "excess_energy_eV_per_atom": 0.975, "excess_energy_per_nominal_surface_J_m2": 1.42}, "RPBE": {"lengths_scaled_by": 1.0272, "ballistic_conductance_along": {"[10-1]": {"in_quanta_of_2e2_over_h_per_nm_of_width": 3.47, "per_area_of_the_cross_section_per_fOhm_m2": 1.27, "the_bulk's_per_fOhm_m2": 1.12, "over_the_bulk's": 1.13, "quanta_with_the_chemical_potential_shifted_by_eV": {"-0.2": 3.38, "-0.1": 3.43, "+0.1": 3.51, "+0.2": 3.54}, "conductivity_over_the_bulk's_if_all_states_had_one_lifetime": 1.28}, "[1-21]": {"in_quanta_of_2e2_over_h_per_nm_of_width": 3.18, "per_area_of_the_cross_section_per_fOhm_m2": 1.16, "the_bulk's_per_fOhm_m2": 1.07, "over_the_bulk's": 1.08, "quanta_with_the_chemical_potential_shifted_by_eV": {"-0.2": 3.08, "-0.1": 3.13, "+0.1": 3.23, "+0.2": 3.27}, "conductivity_over_the_bulk's_if_all_states_had_one_lifetime": 1.28}}, "density_of_states_at_the_chemical_potential_per_eV_and_atom_of_the_conductor": 0.285, "the_bulk's_density_of_states": 0.309, "work_function_eV": 4.69, "excess_energy_eV_per_atom": 0.661, "excess_energy_per_nominal_surface_J_m2": 0.91}}, "agreement_on_the_conductance_per_area": {"[10-1]": {"range_across_methods_as_percent_of_their_mean": 7, "it_is": "above the bulk's in every method"}, "[1-21]": {"range_across_methods_as_percent_of_their_mean": 6, "it_is": "above the bulk's in every method"}}, "inside_the_film": {"about": "In r²SCAN. The shares of the conductance along [10-1] weigh each state by its projections on the atoms' spheres, which favour d orbitals.", "layers": 1, "percent_of_the_conductance_by_layer_from_the_top": [["Cu", 100.0]]}, "structure_in_r²SCAN": {"repeat_A": [[2.5284, 0.0, 0.0], [1.2642, 2.1896, 0.0]], "currents'_directions": {"[10-1]": [1.0, 0.0, 0.0], "[1-21]": [0.0, -1.0, 0.0]}, "atoms_A": [["Cu", 0.0, 0.0, 7.5]]}, "run_times": ["r²SCAN relaxation of a bulk crystal, in VASP (1 atoms): 18 s on 16 vCPUs (AMD EPYC).", "r²SCAN bands of a bulk crystal, in VASP (1 atoms): 175 s on 16 vCPUs (AMD EPYC).", "PBEsol relaxation of a bulk crystal, in VASP, 2 runs (1 atoms): 5 to 10 s each on 16 vCPUs (AMD EPYC).", "PBEsol bands of a bulk crystal, in VASP (1 atoms): 83 s on 16 vCPUs (AMD EPYC).", "RPBE relaxation of a bulk crystal, in VASP, 2 runs (1 atoms): 6 to 14 s each on 16 vCPUs (AMD EPYC).", "RPBE bands of a bulk crystal, in VASP (1 atoms): 78 s on 16 vCPUs (AMD EPYC).", "PBEsol relaxation of a film, in VASP, 2 runs (1 atoms): 6 to 7 s each on 16 vCPUs (AMD EPYC).", "r²SCAN relaxation of a film, in VASP (1 atoms): 14 s on 16 vCPUs (AMD EPYC).", "r²SCAN single point of a film, in VASP (1 atoms): 44 s on 16 vCPUs (AMD EPYC).", "r²SCAN bands of a film, in VASP (1 atoms): 143 s on 16 vCPUs (Intel Xeon).", "r²SCAN single point of a bulk crystal, in VASP (1 atoms): 626 s on 16 vCPUs (Intel Xeon).", "PBEsol bands of a film, in VASP (1 atoms): 55 s on 16 vCPUs (Intel Xeon).", "PBEsol single point of a bulk crystal, in VASP (1 atoms): 330 s on 16 vCPUs (AMD EPYC).", "RPBE bands of a film, in VASP (1 atoms): 73 s on 16 vCPUs (AMD EPYC).", "RPBE single point of a bulk crystal, in VASP (1 atoms): 251 s on 16 vCPUs (AMD EPYC)."]}